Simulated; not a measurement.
{"formula": "Rh6B3As", "space_group": "P2_1/m", "property": "plasma frequency and Fermi velocity", "method": {"name": "r²SCAN", "program": "The DFT code and BoltzTraP2 26.3.1", "known_error": "In our tests on 28 metals, its plasma frequencies missed the measured ones by 13% in the median and were mostly too high, most of all in the magnets Fe and FeSn, at 1.7 and 2.6 times the measured."}, "notes": ["BoltzTraP2 interpolated the bands from 4774 irreducible k-points. The sums over the Fermi surface are at 300 K, without spin–orbit coupling. The plasma frequency is Drude's, unscreened. All electrons are taken to have one mean free path λ, which isn't calculated. Correlations that make electrons heavier are left out."], "structure": {"cell": {"a": 8.673, "b": 3.289, "c": 9.072, "beta": 108.83}, "sites": [["Rh", "2e", 0.0538, 0.25, 0.3976], ["Rh", "2e", 0.105, 0.25, 0.9494], ["Rh", "2e", 0.2704, 0.25, 0.7028], ["Rh", "2e", 0.4448, 0.25, 0.1418], ["Rh", "2e", 0.5948, 0.25, 0.4568], ["Rh", "2e", 0.7828, 0.25, 0.7539], ["B", "2e", 0.0661, 0.25, 0.1691], ["B", "2e", 0.5197, 0.25, 0.6789], ["B", "2e", 0.8368, 0.25, 0.4619], ["As", "2e", 0.7009, 0.25, 0.0801]], "relaxed_in": "r²SCAN", "starting_structure": "a calculated one from the Alexandria database"}, "values": {"plasma_frequency_eV": 1.93, "rms_fermi_velocity_1e5_m_per_s": 2.05, "resistivity_times_mean_free_path_1e-16_ohm_m2": 29.7, "lowest_plasma_frequency_eV": 1.18, "highest_plasma_frequency_eV": 2.31, "resistivity_times_mean_free_path_along_best_axis_1e-16_ohm_m2": 20.4, "resistivity_times_mean_free_path_along_worst_axis_1e-16_ohm_m2": 69.4}, "ground_state": {"method": "r²SCAN", "program": "dft", "energy_above_hull_meV_per_atom": 73, "magnetic_order": "none"}, "notes_on_the_results": {"notes": ["The plasma frequency is 2.31 eV along b, 2.11 at 10° from c and 1.18 at 10° from the normal to the bc plane, with a root mean square of 1.93. On their own k-mesh, these sums have 0.42 states per eV and atom at the Fermi level.", "The resistivity times λ is 20.4 × 10⁻¹⁶ Ω m² along b, 26.5 at 8° from c and 69.4 at 8° from the normal to the bc plane, with a harmonic mean of 29.7."]}, "run_times": {"this_property": ["r²SCAN single point with band energies, 16 runs (20 atoms, 180 k-points): from 19 s (bands at 88 k-points) to 3.2 min (bands at 796 k-points) on 16 vCPUs (Intel Xeon), summing to 21 min.", "BoltzTraP2, band interpolation and Boltzmann transport, 4 runs (20 atoms, 8 bands): from 4 s (88 irreducible k-points) to 12 s (1,727 irreducible k-points) on 4 vCPUs (AMD EPYC), summing to 25 s.", "BoltzTraP2, band interpolation and Boltzmann transport (20 atoms, 8 bands, 4,774 irreducible k-points): 61 s on 32 vCPUs (AMD EPYC).", "Together these used 6.2 vCPU-hours."]}}